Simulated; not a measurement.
{"formula": "Y2Au4ZnSi3", "space_group": "P-4m2", "property": "plasma frequency and Fermi velocity", "method": {"name": "r²SCAN", "program": "The DFT code and BoltzTraP2 26.3.1", "known_error": "In our tests on 28 metals, its plasma frequencies missed the measured ones by 13% in the median and were mostly too high, most of all in the magnets Fe and FeSn, at 1.7 and 2.6 times the measured."}, "notes": ["BoltzTraP2 interpolated the bands from 276 irreducible k-points. The sums over the Fermi surface are at 300 K, without spin–orbit coupling. The plasma frequency is Drude's, unscreened. All electrons are taken to have one mean free path λ, which isn't calculated. Correlations that make electrons heavier are left out."], "values": {"plasma_frequency_eV": 4.85, "rms_fermi_velocity_1e5_m_per_s": 7.72, "resistivity_times_mean_free_path_1e-16_ohm_m2": 17.0, "lowest_plasma_frequency_eV": 4.48, "highest_plasma_frequency_eV": 5.03, "resistivity_times_mean_free_path_along_best_axis_1e-16_ohm_m2": 15.5, "resistivity_times_mean_free_path_along_worst_axis_1e-16_ohm_m2": 21.2}, "structure": {"cell": {"a": 4.192, "c": 10.57}, "sites": [["Y", "2g", 0, 0.5, 0.2426], ["Au", "1a", 0, 0, 0], ["Au", "1b", 0.5, 0.5, 0], ["Au", "2g", 0, 0.5, 0.6373], ["Zn", "1c", 0.5, 0.5, 0.5], ["Si", "1d", 0, 0, 0.5], ["Si", "2g", 0, 0.5, 0.8626]], "relaxed_in": "r²SCAN", "starting_structure": "a calculated one from the Alexandria database"}, "ground_state": {"method": "r²SCAN", "program": "dft", "energy_above_hull_meV_per_atom": 14, "magnetic_order": "none"}, "notes_on_the_results": {"notes": ["The plasma frequency is 5.03 eV in the ab plane and 4.48 along c, with a root mean square of 4.85. On their own k-mesh, these sums have 0.28 states per eV and atom at the Fermi level.", "The resistivity times λ is 15.5 × 10⁻¹⁶ Ω m² in the ab plane and 21.2 along c, with a harmonic mean of 17.0."]}, "run_times": {"this_property": ["r²SCAN single point with band energies (10 atoms, 256 k-points, bands at 50 k-points): 30 s on 4 vCPUs (AMD EPYC).", "r²SCAN single point with band energies, 4 runs (10 atoms, 256 k-points): from 13 s (bands at 126 k-points) to 26 s (bands at 320 k-points) on 16 vCPUs (AMD EPYC), summing to 75 s.", "BoltzTraP2, band interpolation and Boltzmann transport, 3 runs (10 atoms, 5 bands): from 8 s (276 irreducible k-points) to 12 s (50 irreducible k-points) on 4 vCPUs (AMD EPYC), summing to 30 s.", "Together these used 24 vCPU-minutes."]}}